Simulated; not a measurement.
{"formula": "GdSb2O4Cl", "space_group": "P4/mmm", "property": "refractive index and optical absorption", "method": {"name": "r²SCAN by independent particles, moved to HSE06's gap, without excitons, local fields, phonons or spin–orbit coupling", "program": "dft", "known_error": "We have no test on magnets, and in our tests on 54 other crystals with direct gaps over 1.2 eV, it missed the refractive index measured below the gap by 3% on average."}, "notes": ["In a magnet one shift for all transitions is crude, and those within an ion's own shell, which colour many such crystals, are missing. If p, d or f levels of Sb form a band edge, spin–orbit coupling mixes them, which can shrink the spread between polarisations. r²SCAN misplaces the f levels of Gd, so the transitions from or to them are unreliable.", "The onsets share the error of HSE06's gap. In our tests on 31 oxides and halides of Zn, Cd, Ga, In, Ge, Sn or Sb, HSE06's gap was nearly always narrower than the measured one, by 0.55 eV on average.", "The remaining notes are on the crystal's structure and ground state.", "The gap in r²SCAN is typically 20 to 30% too narrow, by our tests.", "r²SCAN can choose the wrong magnetic order, or give one to a crystal that really has none."], "structure": {"cell": {"a": 3.795, "c": 8.842}, "sites": [["Gd", "1a", 0, 0, 0], ["Sb", "2h", 0.5, 0.5, 0.2798], ["O", "4i", 0, 0.5, 0.163], ["Cl", "1b", 0, 0, 0.5]], "relaxed_in": "r²SCAN", "starting_structure": "a calculated one from the Alexandria database"}, "values": {"refractive_index_at_long_wavelengths": 2.33, "electronic_permittivity": 5.42, "refractive_index_at_589_nm": 2.45, "refractive_index_at_589_nm_by_polarisation": {"across c": 2.48, "along c": 2.41}, "birefringence_at_long_wavelengths": 0.108, "birefringence_at_589_nm": 0.072, "abbe_number": null, "onset_of_direct_absorption_at_1_per_μm_eV": 2.52, "onset_above_band_gap_eV": 0.86, "onset_of_direct_absorption_at_10_per_μm_eV": 3.91, "direct_absorption_at_589_nm_per_μm": 0, "efficiency_of_an_ideal_solar_cell_0.5_μm_thick_by_direct_absorption_percent": 6.8}, "ground_state": {"method": "r²SCAN", "program": "dft", "energy_above_hull_meV_per_atom": 44, "magnetic_order": "antiferromagnetic"}, "notes_on_the_results": {"notes": ["Every transition is moved up by 0.57 eV, which makes the least direct gap 2.47 eV, as in HSE06. The band gap in HSE06 is 1.66 eV, and without phonons nothing is absorbed between the two.", "The transition across r²SCAN's least direct gap is allowed: its Kane energy 2|p|²/m is 1.34 eV, as a mean over polarisations (0.00 across c and 4.0 along c).", "Some polarisation reaches 1 per μm at 2.48 eV, and at 3.51 eV all of them do, a spread of 1.03 eV. By axis, it is first reached at 3.51 eV across c and 2.48 eV along c.", "Up to 9 eV, the mean ε₂, smoothed by 0.1 eV, has peaks of 4.7 at 4.4 eV and 9.6 at 6.7 eV.", "The mean index rises by 0.1485 from 656 to 486 nm, for an Abbe number of 9.8, which doesn't count, since the crystal absorbs at or near those wavelengths.", "Sunlight (AM1.5G) offers 23.8 mA/cm² above the band gap of 1.66 eV, of which a film 500 nm thick on a mirror, with no reflection at its front, absorbs 5.6 by direct transitions. With only the radiative loss of a perfect absorber with that gap, a film's efficiency would be 6.8%. With so indirect a gap a real film also absorbs with a phonon's help, as silicon does, and could be far more efficient.", "The remaining notes are on the crystal's structure and ground state.", "The crystal lies 44 meV per atom above another structure of this formula, one built by analogy with a form of YSb₂O₄Cl, in space group P42_12."]}, "run_times": {"this_property": ["HSE06 single point with band energies (16 atoms, 32 k-points, bands at 1 k-point, spin-polarised): 22 s on 16 vCPUs (Intel Xeon).", "PBEsol+U single point (16 atoms, 9 k-points, spin-polarised): 10 s on 4 vCPUs (Intel Xeon).", "HSE06 single point (16 atoms, 32 k-points, spin-polarised): 10 s on 16 vCPUs (AMD EPYC).", "r²SCAN single point with independent-particle optics (16 atoms, 147 k-points, 156 bands, k·p interpolation between the k-points, spin-polarised): 4.1 min on 4 vCPUs (Intel Xeon).", "r²SCAN single point with independent-particle optics (16 atoms, 147 k-points, 1 k-point for the optics, 49 empty bands, spin-polarised): 86 s on 4 vCPUs (Intel Xeon).", "Together these used 31 vCPU-minutes."]}}